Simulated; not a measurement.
{"what": "The passage of one Al atom through monolayer 1T-PtSe₂ with no defect.", "series": ["Metals through monolayer 1T-PtSe₂ with no defect (the metal changes)", "Al through openings in monolayer 1T-PtSe₂ (the opening changes)", "Al through sheets with no defect (the sheet changes)"], "method": "Plane-wave PAW DFT in our DFT code, with a smooth cutoff about 570 eV, Gaussian smearing of 0.01 eV, a dipole correction and a search for lower electronic states at each minimum and top. Structures, and every value that names no other method, are from r²SCAN+rVV10 on Γ alone, at its own lattice constant. The values of HSE06+rVV10, rev-vdW-DF2, RPBE are single points at those structures, and not their own minima or saddles. HSE06's rVV10 has our DFT code's own fitted damping. RPBE has no dispersion. Each value under energies includes the change that r²SCAN+rVV10 gave on a Γ-centred 3×3 k-mesh. The periodic cell is neutral, with one guest, and the sheet free-standing, with no substrate, metal film or field. Energies are static, with no zero-point or thermal terms, and with collinear spin and no spin–orbit coupling.", "search": "The learned potential PET-MAD-S 1.6 proposed the structures: it dropped the atom on up to ten spots of each face (or of one, where they're alike) and put it at 16 random places in the sheet, all within 2.4 Å of the cell's middle, and relaxed 11 ways through, of which 3 had their minima relaxed in DFT. The minima and tops given here were then relaxed in r²SCAN+rVV10, with every atom free and the cell fixed, the tops by a climbing elastic band. The atom was also dropped on any of the usual sites that those lacked in r²SCAN+rVV10 itself. The path is the lowest over all those hops, which may be joined through copies by symmetry. Hops that looked far lower than the highest weren't climbed. No search was made for a path on which one of the sheet's atoms goes on in the guest's place, so a lower route may exist. Bands were split at their relaxed dips, which then count as stops.", "lab_check": "The barriers are unchecked, as we found no measured one for a metal's passage through a known opening. Against related measurements, mostly on supported sheets or bulk crystals, r²SCAN+rVV10 missed two of our marks. Taking a top under the free atom's energy plus 0.3 eV as passable, it gave 4 of 5 reported outcomes (3 of them inferred with DFT's help), but not the only one that was blocked, Au at bilayer silica. For K on graphene it gave a binding 46% (0.46 eV) stronger, and a height just over 7% lower, than those on graphite, against marks of 25% and 7%. It met our marks on 6 bond lengths in graphene's holes (1.2% off on average; 4 are EXAFS fits of N-doped carbon powders) and on adatoms' sites and magnetism (5 of 6 right, but not Co's site).", "known_errors": "The search can miss a lower path or minimum. A second one, with other random starts and twice the effort, moved 5 of 58 random cases' barriers by over 0.1 eV: one down by 0.4 eV (53%), and four up by 8 to 14%. Another learned potential led DFT to a barrier over 0.1 eV lower in 2 of 27 (by 4 to 5%), and to such a deeper minimum in 1 of 28 (by 7% of its binding). Cells about twice as large moved 10 barriers by 0.05 eV on average (1.5% of their mean, but 45% of the smallest), and their binding energies by up to 7%, though the cases that depend most on the k-mesh weren't among them. In 4 cases VASP, on the same structures, differed by up to 0.02 eV in the barrier (at most 8%) and up to 0.13 eV in the binding energy (29% of that one).", "definitions": "A minimum counts if the guest has pulled none of the sheet's atoms from its place, or else only where no other was found. A landing is the lowest such one that an atom dropped from that side relaxed into, which can lie within the sheet, or at which the proposed paths stopped at over 1.8 Å from the middle on that side, if the way from there has the same top. A barrier is the path's top over that landing, so it leaves out the energy to get away again afterwards. The binding energy is the free atom's and the empty sheet's, less that of the deepest minimum that counts, which needn't lie on the path. A height is over the sheet's middle plane, as that lies about the atom. The solid metal is fcc Al. Where the atom slides on from such a landing, over humps of under 0.1 eV, to a minimum that still lies over 0.2 Å on its side, that is the landing instead.", "doubts": ["Some of these results are doubtful; see the notes after them."], "empty_sheet": {"cell": "Pt16Se32", "unstrained_lattice_constant_A": 3.684, "faces_are_alike": true, "widest_straight_channel_radius_to_the_nuclei_A": 1.22, "cell_moment_muB": {"r²SCAN+rVV10": 0.0, "HSE06+rVV10": 0.0, "rev-vdW-DF2": 0.0, "RPBE": 0.0}, "highest_filled_and_lowest_empty_level_from_the_upper_vacuum_eV": {"r²SCAN+rVV10": [-5.87, -4.3], "HSE06+rVV10": [-6.06, -4.14]}}, "free_atom_moment_muB": {"r²SCAN+rVV10": 1.0, "HSE06+rVV10": 1.0, "rev-vdW-DF2": 1.0, "RPBE": 1.0}, "outcome": "From above the atom can stop at a height of 2.8 Å, but a way that never rises more than 0.1 eV above that leads on to a minimum that is 2.14 eV lower, in r²SCAN+rVV10 on the coarser k-mesh. So that minimum is taken as the landing. In its deepest minimum the guest has taken the site of one Pt, which it has pushed 1.6 Å away. That minimum still counts, as that atom keeps at least half of its bonds.", "energies": {"barrier_from_above_eV": {"r²SCAN+rVV10": 2.27, "HSE06+rVV10": 2.13, "rev-vdW-DF2": 2.14, "RPBE": 2.2}, "binding_energy_eV": {"r²SCAN+rVV10": 4.18, "HSE06+rVV10": 4.07, "rev-vdW-DF2": 3.81, "RPBE": 3.52}, "top_over_the_free_atom_eV": {"r²SCAN+rVV10": -1.92, "HSE06+rVV10": -1.94, "rev-vdW-DF2": -1.67, "RPBE": -1.32}, "deepest_minimum_over_the_solid_metal_eV": {"r²SCAN+rVV10": -0.45}, "top_over_the_solid_metal_eV": {"r²SCAN+rVV10": 1.82}}, "agreement": {"barrier_from_above": "The 4 functionals span 0.14 eV (6% of r²SCAN+rVV10's value), and agree on the sign.", "binding_energy": "The 4 functionals span 0.66 eV (16% of r²SCAN+rVV10's value), and agree on the sign.", "top_over_the_free_atom": "The 4 functionals span 0.62 eV (32% of r²SCAN+rVV10's value), and agree on the sign."}, "rates": {"about": "log₁₀ of the passages a second of an atom at the upper landing, by Arrhenius's law with an assumed, and not calculated, attempt frequency of 10¹³ per second. It leaves out getting away on the far side, and the atom's leaving by easier ways.", "at_100_C": {"r²SCAN+rVV10": -17.7, "HSE06+rVV10": -15.8, "rev-vdW-DF2": -15.9, "RPBE": -16.7, "spread_in_decades": 1.9}, "at_400_C": {"r²SCAN+rVV10": -4.0, "HSE06+rVV10": -2.9, "rev-vdW-DF2": -3.0, "RPBE": -3.5, "spread_in_decades": 1.0}}, "landing_from_above": {"height_A": 0.76, "nearest_neighbours_A": {"Pt": [2.35], "Se": [2.4, 2.41, 2.41]}, "guest_hirshfeld_moment_muB": 0.01, "guest_bader_charge_e": 2.23, "sheet_bonds_opened": ["Pt–Se from 2.51 to 3.73 Å", "Pt–Se from 2.51 to 3.90 Å", "Pt–Se from 2.51 to 3.90 Å"], "largest_move_of_a_sheet_atom_A": 1.58, "cell_moment_muB": {"r²SCAN+rVV10": 1.0, "HSE06+rVV10": 1.0, "rev-vdW-DF2": 1.0, "RPBE": 1.0}, "highest_filled_and_lowest_empty_level_from_the_upper_vacuum_eV": {"r²SCAN+rVV10": [-5.41, -4.95], "HSE06+rVV10": [-5.67, -4.77]}}, "top_of_the_path": {"height_A": 0.07, "nearest_neighbours_A": {"Pt": [2.28, 2.32], "Se": [2.36, 2.4]}, "guest_hirshfeld_moment_muB": 0.02, "guest_bader_charge_e": 2.26, "sheet_bonds_opened": ["Pt–Se from 2.51 to 3.96 Å", "Pt–Se from 2.51 to 3.81 Å"], "largest_move_of_a_sheet_atom_A": 0.88, "cell_moment_muB": {"r²SCAN+rVV10": 1.0, "HSE06+rVV10": 1.0, "rev-vdW-DF2": 1.0, "RPBE": 1.0}, "highest_filled_and_lowest_empty_level_from_the_upper_vacuum_eV": {"r²SCAN+rVV10": [-5.38, -5.06], "HSE06+rVV10": [-5.64, -4.96]}, "energy_of_bending_the_sheet_alone_eV": 4.05}, "path": {"about": "From above to below, in r²SCAN+rVV10, without the finer mesh. Energies count from the landing from above, and the images' include the smearing's entropy.", "steps": [{"minimum_eV": 0.0, "height_A": 0.76, "nearest_neighbours_A": {"Pt": [2.35], "Se": [2.4, 2.41, 2.41]}}, {"hop": "climbed", "top_eV": 2.23, "images_height_A": [0.76, 1.14, 0.84, 0.65, 0.07, -0.56, -0.72, -1.0, -0.76], "images_eV": [0.0, 0.42, 1.38, 1.94, 2.23, 2.04, 1.6, 0.81, 0.0], "images_cell_moment_muB": [1.0, 1.0, 1.0, 1.0, 1.0, 1.0, 1.0, 1.0, 1.0]}, {"minimum_eV": 0.0, "height_A": -0.76, "nearest_neighbours_A": {"Pt": [2.35], "Se": [2.4, 2.41, 2.41]}}], "higher_paths_tops_eV": [2.42, 2.42]}, "structures": {"about": "Cartesian positions in Å, from r²SCAN+rVV10, of the guest and of 24 of the sheet's atoms about its way.", "cell": [[14.737, 0.0, 0.0], [-7.368, 12.763, 0.0], [0.0, 0.0, 17.0]], "empty": ["Pt -0.92 1.60 0.00", "Se 0.92 0.53 1.33", "Se -0.92 -0.53 -1.33", "Pt -2.76 4.79 0.00", "Se -0.92 3.72 1.33", "Se -2.76 2.66 -1.33", "Pt 0.92 -1.60 0.00", "Se 2.76 -2.66 1.33", "Se 0.92 -3.72 -1.33", "Pt 2.76 1.60 0.00", "Se 2.76 -0.53 -1.32", "Pt 0.92 4.79 0.00", "Se 2.76 3.72 1.33", "Se 0.92 2.66 -1.33", "Se -6.45 0.53 1.33", "Se -4.61 -2.66 1.32", "Pt -4.61 1.60 0.00", "Se -2.76 0.53 1.33", "Se -4.61 -0.53 -1.33", "Se -4.61 3.72 1.33", "Pt -0.92 -4.79 0.00", "Pt -2.76 -1.60 0.00", "Se -0.92 -2.66 1.33", "Se -2.76 -3.72 -1.33"], "landing_from_above": ["Al -0.91 1.59 0.77", "Pt -0.76 1.50 -1.57", "Se 1.07 0.44 1.50", "Se -1.01 -0.88 -1.53", "Pt -2.75 4.77 0.03", "Se -0.91 3.89 1.52", "Se -2.89 2.73 -1.45", "Pt 0.89 -1.60 0.01", "Se 2.74 -2.65 1.34", "Se 0.91 -3.72 -1.31", "Pt 2.75 1.62 0.01", "Se 2.73 -0.51 -1.31", "Pt 0.94 4.83 0.06", "Se 2.78 3.73 1.36", "Se 1.17 2.91 -1.53", "Se -6.46 0.54 1.37", "Se -4.64 -2.64 1.42", "Pt -4.58 1.59 0.03", "Se -2.90 0.44 1.52", "Se -4.61 -0.55 -1.27", "Se -4.59 3.72 1.35", "Pt -0.93 -4.79 0.03", "Pt -2.79 -1.63 0.06", "Se -0.92 -2.68 1.36", "Se -2.80 -3.73 -1.26"], "top_of_the_path": ["Al -1.86 0.02 0.06", "Pt -0.62 1.86 -0.46", "Se 0.98 0.66 1.08", "Se -0.50 -0.29 -1.89", "Pt -2.76 4.76 -0.01", "Se -0.83 3.68 1.16", "Se -2.83 2.60 -1.32", "Pt 0.94 -1.52 -0.18", "Se 2.65 -2.62 1.27", "Se 0.92 -3.72 -1.38", "Pt 2.87 1.67 -0.17", "Se 2.83 -0.50 -1.45", "Pt 1.00 4.87 -0.07", "Se 2.82 3.75 1.23", "Se 1.38 3.00 -1.70", "Se -6.57 0.50 1.48", "Se -5.07 -2.89 1.73", "Pt -4.64 1.49 0.19", "Se -3.29 0.17 1.93", "Se -4.70 -0.68 -1.11", "Se -4.57 3.70 1.37", "Pt -0.90 -4.78 -0.01", "Pt -3.08 -1.93 0.38", "Se -0.88 -2.64 1.32", "Se -2.79 -3.70 -1.25"]}, "notes_on_the_results": {"doubts": ["The finer k-mesh moved r²SCAN+rVV10's binding energy from 4.45 to 4.18 eV, so it probably depends on the cell's size too."]}, "run_times": ["relaxation with r²SCAN+rVV10 in our DFT code (3 atoms): 9 s on 8 vCPUs (AMD EPYC).", "starting structures, relaxed by the learned potential PET-MAD-S 1.6 (48 atoms): 30 s on 4 vCPUs (AMD EPYC).", "r²SCAN+rVV10 relaxations in our DFT code, with searches for lower electronic states, 19 runs (48 to 49 atoms): 60 to 345 s each on 16 vCPUs (AMD EPYC).", "a search for resting places and paths, by the learned potential PET-MAD-S 1.6 (49 atoms): 785 s on 8 vCPUs (AMD EPYC).", "r²SCAN+rVV10 climbing elastic band in our DFT code, with a search for lower electronic states at its top, 13 runs (49 atoms): 685 to 3,403 s each on 16 vCPUs (AMD EPYC).", "single points in our DFT code, with searches for lower electronic states, by r²SCAN+rVV10, rev-vdW-DF2, RPBE, 5 runs (1 to 49 atoms): 315 to 1,015 s each on 16 vCPUs (AMD EPYC, Intel Xeon Platinum 8488C).", "HSE06+rVV10 single point in our DFT code, started from r²SCAN+rVV10's, with searches for lower electronic states, 2 runs (1 to 49 atoms): 23 to 31 s each on one H200.", "HSE06+rVV10 single point in our DFT code, started from r²SCAN+rVV10's, with searches for lower electronic states, 3 runs (48 to 49 atoms): 25 to 36 s each on one H100.", "single points in our DFT code, with searches for lower electronic states, by r²SCAN+rVV10 (48 atoms): 325 s on 16 vCPUs (Intel Xeon 6975P-C).", "r²SCAN+rVV10 relaxation of the solid metal in our DFT code (1 atoms): 15 s on 8 vCPUs (AMD EPYC)."]}